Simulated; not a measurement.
{"formula": "Rb2Ce2MgS6", "space_group": "C2/m", "property": "electric field gradients and quadrupole couplings", "method": {"name": "r²SCAN+rVV10", "program": "dft", "known_error": "In our tests on 74 crystals, 83 quadrupole couplings of various elements lay typically 10% from the measured ones, and within 25% four times in five, though small ones can be far off."}, "notes": ["The gradients are for atoms at rest. Vzz is the tensor's principal value of largest size. A coupling is the size of eQVzz/h, for the isotope's tabulated quadrupole moment Q (Stone, IAEA, INDC(NDS)-0833, 2021). A site's number counts its element's sites in the structure's order.", "Spin–orbit coupling is left out, which can move the gradients at and beside Ce. In our tests it moved some heavy elements' by next to nothing, and Bi's in Bi₂Se₃ by over half.", "The remaining notes are on the crystal's structure and ground state.", "r²SCAN leaves the 4f electron of trivalent Ce at the Fermi level, which can make an insulator a metal. A partly filled 4f shell has several states in r²SCAN, and a calculation can end in one that is up to 0.1 eV per atom above the lowest.", "The gap in r²SCAN+rVV10 is typically 20 to 30% too narrow, by our tests."], "caution": "Some of these results are doubtful; see the notes after them.", "values": {"sites": {"Rb": {"Vzz_1e21_V_per_m2": -5.99, "asymmetry": 0.07, "isotope": "87Rb", "quadrupole_coupling_size_MHz": 19.3, "highest_NQR_line_MHz": 9.68}, "Ce": {"Vzz_1e21_V_per_m2": 8.75, "asymmetry": 0.06}, "Mg": {"Vzz_1e21_V_per_m2": -0.44, "asymmetry": 0.51, "Vzz_axis": "towards a neighbouring S", "isotope": "25Mg", "quadrupole_coupling_size_MHz": 2.1, "highest_NQR_line_MHz": 0.602}, "S1": {"Vzz_1e21_V_per_m2": 0.97, "asymmetry": 0.85, "isotope": "33S", "quadrupole_coupling_size_MHz": 1.63, "highest_NQR_line_MHz": 0.91}, "S2": {"Vzz_1e21_V_per_m2": 1.07, "asymmetry": 0.82, "isotope": "33S", "quadrupole_coupling_size_MHz": 1.79, "highest_NQR_line_MHz": 0.992}}}, "structure": {"cell": {"a": 6.907, "b": 11.95, "c": 8.047, "beta": 106.32}, "sites": [["Rb", "4g", 0, 0.1646, 0], ["Ce", "4h", 0, 0.3339, 0.5], ["Mg", "2c", 0, 0, 0.5], ["S", "4i", 0.2634, 0, 0.3162], ["S", "8j", 0.226, 0.1659, 0.6867]], "relaxed_in": "r²SCAN+rVV10", "starting_structure": "a calculated one from the Alexandria database"}, "ground_state": {"method": "r²SCAN+rVV10", "program": "dft", "energy_above_hull_meV_per_atom": 61, "magnetic_order": "none"}, "notes_on_the_results": {"notes": ["Where the asymmetry is near 1, Vzz's sign and axis say little.", "The remaining notes are on the crystal's structure and ground state.", "Its Ce comes out tetravalent, with no moment, which is doubtful in a compound without N, O, F or Cl: in our tests Ce was trivalent in all 30 such compounds that had a gap and a measured structure, though most of their formulas ask for that. So the real crystal, if it exists, may have moments on Ce, and then a narrower gap or none, whatever the method's usual error."]}, "run_times": {"this_property": ["r²SCAN+rVV10 single point with electric field gradients (11 atoms, 128 k-points): 35 s on 16 vCPUs (Intel Xeon)."]}}